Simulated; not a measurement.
{"formula": "Cu2MnSnTe2S2", "space_group": "C2", "property": "magnetocrystalline anisotropy and orbital moments", "method": {"name": "r²SCAN with spin–orbit coupling, in the projected form, by second variation", "program": "dft", "known_error": "On insulators with first-row d³ or high-spin d⁵ ions in our tests, it missed the measured anisotropy by up to 0.35 meV per magnetic atom. On eight of those in the DFT code, second variation missed by up to 0.13 meV, which was half of that crystal's measured value, and gave the wrong sign for one with a tiny anisotropy. r²SCAN has no unique form for spins that can tilt. On 60 random magnets with small cells, in the DFT code but with older PAW data and coarser k-meshes, the spin–orbit part in its multicollinear form, which we trust less, differed from the projected form's by a median of 21%, and had the other sign for 6. In the projected form, second variation came within 10% of self-consistent runs for 56 of the 58 of those that had both."}, "notes": ["The anisotropy is for 0 K, and includes the dipolar energy. We haven't tested the orbital moments against measurements.", "The remaining notes are on the crystal's structure and ground state.", "r²SCAN can choose the wrong magnetic order, or give one to a crystal that really has none."], "caution": "Some of these results are doubtful; see the notes after them.", "structure": {"cell": {"a": 12.873, "b": 5.808, "c": 5.839, "beta": 116.17}, "sites": [["Cu", "4c", 0.2499, 0, 0.3007], ["Mn", "2a", 0, 0.4508, 0], ["Sn", "2b", 0, 0.0262, 0.5], ["Te", "4c", 0.1405, 0.7433, 0.8964], ["S", "4c", 0.1335, 0.2531, 0.3818]], "relaxed_in": "r²SCAN", "starting_structure": "a calculated one from the Open Quantum Materials Database"}, "values": {"anisotropy_constant_MJ_per_m3": 0.17, "anisotropy_energy_meV_per_magnetic_atom": 0.21, "easy_axis": "[0.52 0 1]", "hard_axis": "[−0.31 0 1]", "direction_is_clear_of_the_known_error": false, "orbital_moments_μB": {"spins along [0.52 0 1]": {"Mn": 0.021}, "spins along b": {"Mn": 0.012}}}, "ground_state": {"method": "r²SCAN", "program": "dft", "energy_above_hull_meV_per_atom": 72, "magnetic_order": "antiferromagnetic"}, "notes_on_the_results": {"notes": ["In the calculated order, spins are parallel out to 5.81 Å, and opposed in all of the Mn–Mn pairs at 5.84 Å and in none at 7.06 Å. The real crystal's pattern can be another.", "Spin–orbit coupling is added to the collinear state by second variation. In r²SCAN the spin moments within atomic spheres are Mn ±4.16 μB. Without spin–orbit coupling, and on a rough k-mesh, the gap is about 0.4 eV.", "The easiest direction comes out as [0.52 0 1]. Spins along b cost 0.210 meV per magnetic atom more, and along [−0.31 0 1], the hardest, 0.370. The barrier between the first two is K = 0.172 MJ/m³, to within about 0.002 from the k-points and their smearing. In our tests on insulators semilocal functionals have missed by as much as this K, so which direction is easiest is in some doubt.", "In meV per magnetic atom, the energy along b less that along [0.52 0 1] is made of +0.234 from spin–orbit coupling in second variation and −0.024 from the dipolar fields between the atoms (without a sample's shape). Half the change in each element's spin–orbit energy is Cu +0.011, Mn +0.140, Sn +0.020, Te +0.074, S −0.012. That splits what two elements cause together equally between them, and would add up to the first part if second order were exact.", "Orbital moments are means over a site's atoms, projected on orthogonalised (Löwdin) atomic orbitals, in second variation, and positive where parallel to the atom's spin.", "The dipolar part is summed over the spin density of the run without spin–orbit coupling. It leaves out each atom's field on itself, taking an atom to be all the points that lie nearest to it. With touching spheres as the atoms, it would be −0.027 meV per magnetic atom, in place of −0.024.", "In its projected form, r²SCAN sees the spin density only along the direction that is being tested, so a tilt of the spins away from that direction has no exchange field.", "The finest k-mesh has 400 points, with a smearing of 0.05 eV. The directions are compared by their free energies at that smearing. The PAW data and the cutoff, of 528 eV, are the defaults of the DFT code.", "The remaining notes are on the crystal's structure and ground state.", "Without a U, the gap in r²SCAN of a compound with moments on an open d shell can be several times too narrow."]}, "run_times": {"this_property": ["r²SCAN single point (16 atoms, 50 k-points, spin-polarised): 25 s on 8 vCPUs (Intel Xeon).", "NumPy and SciPy, dipolar sum over the spin density: 7 s on 8 vCPUs (Intel Xeon).", "r²SCAN single point with force-theorem magnetic anisotropy, continued from the converged state, 2 runs (16 atoms, 50 k-points, spin-polarised): 62 s and 4.5 min (400-point k-mesh for the non-self-consistent bands) on 8 vCPUs (Intel Xeon).", "Together these used 49 vCPU-minutes."]}}